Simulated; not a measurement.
{"formula": "Cr2MnRu", "space_group": "Pmmm", "property": "electric field gradients and quadrupole couplings", "method": {"name": "r²SCAN", "program": "dft", "known_error": "In our tests on 74 crystals, none a known magnet or with a U, 83 quadrupole couplings lay typically 10% from the measured ones, but small ones can be far off, and in four salts with nearly degenerate d orbitals Fe's Mössbauer splittings were mostly 1.6 to 3 times too large."}, "notes": ["The gradients are for atoms at rest. Vzz is the tensor's principal value of largest size. A coupling is the size of eQVzz/h, for the isotope's tabulated quadrupole moment Q (Stone, IAEA, INDC(NDS)-0833, 2021). A site's number counts its element's sites in the structure's order.", "The gradients are those of the magnetic state, whose order, uneven filling of the orbitals or slight distortion can give a site a gradient or an asymmetry that the structure's symmetry forbids. Where it makes a site's atoms differ, the largest is given. An NQR line leaves out the hyperfine field of that order, which would split it.", "The remaining notes are on the crystal's structure and ground state.", "r²SCAN puts the magnetic metals Cr, Fe and Co too low in energy beside many of their compounds, so one that has been made can seem unstable, most of all where that element is among its competing phases.", "r²SCAN can give a metal moments that are too large, or that the real one lacks, and can choose the wrong order.", "r²SCAN's large moments on Cr made several metals' volumes over 5% too large in our tests."], "caution": "Some of these results are doubtful; see the notes after them.", "structure": {"cell": {"a": 2.991, "b": 4.224, "c": 4.257}, "sites": [["Cr", "1a", 0, 0, 0], ["Cr", "1f", 0.5, 0.5, 0], ["Mn", "1d", 0.5, 0, 0.5], ["Ru", "1g", 0, 0.5, 0.5]], "relaxed_in": "r²SCAN", "starting_structure": "a calculated one from the Alexandria database"}, "values": {"sites": {"Cr1": {"Vzz_1e21_V_per_m2": 1.49, "asymmetry": 0.28, "isotope": "53Cr", "quadrupole_coupling_size_MHz": 5.41, "highest_NQR_line_MHz": 2.74}, "Cr2": {"Vzz_1e21_V_per_m2": -1.99, "asymmetry": 0.16, "isotope": "53Cr", "quadrupole_coupling_size_MHz": 7.22, "highest_NQR_line_MHz": 3.63}, "Mn": {"Vzz_1e21_V_per_m2": 2.63, "asymmetry": 0.72, "Vzz_axis": "along c", "isotope": "55Mn", "quadrupole_coupling_size_MHz": 21.0, "highest_NQR_line_MHz": 5.82}, "Ru": {"Vzz_1e21_V_per_m2": -1.8, "asymmetry": 0.72, "isotope": "101Ru", "quadrupole_coupling_size_MHz": 20.0, "highest_NQR_line_MHz": 5.55}}}, "ground_state": {"method": "r²SCAN", "program": "dft", "energy_above_hull_meV_per_atom": 56, "magnetic_order": "ferrimagnetic"}, "notes_on_the_results": {"notes": ["By Löwdin's projections, Mn's d orbitals hold 5.57 electrons, and dxy + dx²−y² − (dxz + dyz)/2 − dz² is 0.00, with z along the axis of Vzz. These counts move charge from anions to cations, so they compare only between sites with like neighbours, and to about 0.03 electron. A positive imbalance makes Vzz more positive, but uneven p orbitals, which aren't counted, often outweigh it.", "At Cr1, Cr2 and Ru, a coarser mesh of k-points may change the gradient by up to a quarter, or by 0.04 × 10²¹ V/m² where it is small."]}, "run_times": {"this_property": ["r²SCAN single point with electric field gradients, 2 runs (4 atoms, spin-polarised): 2.9 min (18,468 k-points) and 4.3 min (7,280 k-points) on 16 vCPUs (Intel Xeon).", "r²SCAN single point (4 atoms, 3,872 k-points, spin-polarised): 43 s on 16 vCPUs (Intel Xeon).", "Together these used 2.1 vCPU-hours."]}}